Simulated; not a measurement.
{"formula": "ThIn", "space_group": "Pbcm", "property": "relaxed structure and formation energy", "method": {"name": "r²SCAN", "program": "our DFT code", "known_error": "On alloys and other crystals with few anions or none in our tests, it missed measured formation enthalpies by 0.05 eV per atom and volumes by 1.5% on average. Its competing phases and elements may have used any of our builds. Put on one zero, their energies agreed within 0.13 meV per atom in nine of ten, but about one magnetic run in fifty ended in another state."}, "notes": ["A learned potential took the relaxation's first steps, and DFT finished it. No distortion of lower symmetry was looked for, except any that an order of spins or orbitals brings, so the crystal may be unstable against one.", "The values with spin–orbit coupling rest on a further run, with no atom moved. All the others leave it out. In our tests on ThN and ThTe, the coupling raised the formation energy by 0.01 eV per atom in our DFT code, but by 0.06 and 0.03 in VASP.", "The hull is built from a list of measured and predicted phases of these elements, in the same method. Most of those were relaxed by a learned potential and then loosely by DFT, which in a few left the potential's cell as it was.", "In our tests the cohesive energies of Th to Cm missed by up to 1 eV per atom.", "The states at the Fermi level are averaged over about 0.1 eV.", "A label such as Th1 counts that element's sites, in the structure's order.", "The formation energy is relative to fcc Th and tetragonal In.", "Thorium has no stable isotope, so this crystal is radioactive."], "values": {"formation_energy_eV_per_atom": -0.416, "energy_above_hull_meV_per_atom": 0, "cohesive_energy_eV_per_atom": 4.59, "band_gap_eV": 0.0, "states_at_fermi_level_per_eV_per_atom": 0.82, "unenhanced_sommerfeld_coefficient_mJ_per_K2_per_mol_of_atoms": 1.93, "density_g_per_cm3": 9.76, "volume_Å3_per_atom": 29.51, "magnetic_order": "none", "formation_energy_with_spin_orbit_eV_per_atom": -0.429, "band_gap_with_spin_orbit_eV": 0.0, "states_at_fermi_level_with_spin_orbit_per_eV_per_atom": 0.81, "dimensions_of_bonding": 3, "is_polar": false, "nearest_neighbours_Å": {"In–In": 3.06, "Th–In": 3.17, "Th–Th": 3.26}, "neighbours": {"Th1": "6 Th (2 at 3.26, 2 at 3.87 and 2 at 4.01 Å) and 6 In (2 at 3.34, 2 at 3.38 and 2 at 3.44 Å)", "Th2": "7 In at 3.17 to 3.57 Å and 2 Th at 3.87 Å", "Th3": "9 In at 3.27 to 3.41 Å and 2 Th at 4.01 Å", "In1": "4 In (2 at 3.06 and 2 at 3.26 Å) and 6 Th (4 at 3.30 and 2 at 3.39 Å)", "In2": "9 Th at 3.29 to 3.57 Å", "In3": "2 In at 3.06 Å and 7 Th at 3.17 to 3.41 Å"}, "lowest_mixture_of_other_formulas": [{"formula": "Th3In5", "space_group": "Cmcm", "share_of_atoms": 0.667, "formation_energy_eV_per_atom": -0.49, "structure_is_from": "the Materials Project"}, {"formula": "Th3In", "space_group": "Pm-3m", "share_of_atoms": 0.333, "formation_energy_eV_per_atom": -0.22, "structure_is_from": "the Materials Project"}], "energy_above_that_mixture_meV_per_atom": -17}, "measured": ["Measured at an unlisted temperature: a = 10.806 Å, b = 9.954 Å and c = 6.520 Å (Fornasini et al., Journal of Solid State Chemistry 51, 135, 1984; COD 1524377). The relaxed volume is 1.0% larger. In the measured cell, the relaxed fractional coordinates put every atom within 0.11 Å of its measured place.", "Measured: volume 29.22 Å³/atom (diffraction)."], "structure": {"cell": {"a": 10.882, "b": 9.996, "c": 6.51}, "sites": [["Th", "4c", 0.1121, 0.25, 0], ["Th", "4d", 0.1913, 0.6303, 0.25], ["Th", "4d", 0.3826, 0.032, 0.25], ["In", "4c", 0.5685, 0.25, 0], ["In", "4d", 0.0907, 0.9476, 0.25], ["In", "4d", 0.3567, 0.3692, 0.25]], "relaxed_in": "r²SCAN", "before_relaxation": {"source": "a measured one from the Crystallography Open Database", "space_group": "Pbcm", "cell": {"a": 10.806, "b": 9.954, "c": 6.52}, "sites": [["Th", "4c", 0.1143, 0.25, 0], ["Th", "4d", 0.1903, 0.6297, 0.25], ["Th", "4d", 0.381, 0.032, 0.25], ["In", "4c", 0.5698, 0.25, 0], ["In", "4d", 0.0842, 0.955, 0.25], ["In", "4d", 0.3585, 0.367, 0.25]]}}, "notes_on_the_results": {"notes": ["Another structure of this formula, one built by analogy with a form of ThGa, in space group Pnma, lies 23 meV per atom above the crystal.", "The relaxed crystal is itself among the listed phases, and the Materials Project or the COD lists a sample in its space group.", "No lower state came from starting with parallel or opposed spins. The first, coarse run had moments, which died in the relaxation."]}, "run_times": {"relaxation_and_ground_state": ["Our DFT code, r²SCAN single point, 2 runs (24 atoms): 33 s (48 k-points, light settings) and 92 s (16 k-points, spin-polarised) on 4 vCPUs (AMD EPYC).", "Our DFT code, r²SCAN single point, 11 runs: from 11 s (24 atoms, 54 k-points, light settings) to 5.0 min (48 atoms, 36 k-points, spin-polarised, light settings) on 16 vCPUs (AMD EPYC), summing to 11 min.", "Our DFT code, r²SCAN relaxation, 2 runs (24 atoms, 60 k-points, spin-polarised, 6 steps): 93 s to 1.9 min each on 16 vCPUs (AMD EPYC).", "Our DFT code, r²SCAN single point with band energies (24 atoms, 60 k-points, bands at 87 k-points): 61 s on 16 vCPUs (AMD EPYC).", "Our DFT code, r²SCAN single point with density of states (24 atoms, 45 k-points, 360-point k-mesh for the density of states): 40 s on 16 vCPUs (AMD EPYC).", "Our DFT code, r²SCAN+SOC single point with density of states (24 atoms, 45 k-points, 360-point k-mesh for the density of states): 2.7 min on 16 vCPUs (AMD EPYC).", "Together these used 5.1 vCPU-hours."]}}